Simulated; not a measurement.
{"formula": "Ti6GaSn2", "space_group": "P-62m", "property": "Mössbauer parameters", "of": {"nucleus": "119Sn"}, "method": {"name": "r²SCAN", "program": "dft", "known_error": "In our tests its isomer shifts missed 27 measured ones by 0.12 mm/s on average, and its splittings were typically a quarter off, and too large for tin(II)."}, "notes": ["The parameters are for atoms at rest. Velocities are for the γ ray of 23.87 keV. The splitting has the sign of eQVzz, for the excited level's tabulated quadrupole moment Q of −132 mb (Stone, IAEA, INDC(NDS)-0833, 2021).", "The hyperfine field rests on the calculated magnetic order, leaves out its orbital and dipolar parts, and isn't given as a value. At Sb in Pd₂MnSb it was 15% too large (Phys. Rev. C 13, OSTI 7362589).", "The isomer shift is against CaSnO₃ or SnO₂, from the density at the nucleus by a straight line that is fitted to the measured shifts of 27 sites. How well it ranks similar crystals hasn't been tested.", "Spin–orbit coupling is left out, which can move the gradients at and beside Sn. In our tests it moved some heavy elements' by next to nothing, and Bi's in Bi₂Se₃ by over half.", "The gradients are those of the magnetic state, whose order, uneven filling of the orbitals or slight distortion can give a site a gradient or an asymmetry that the structure's symmetry forbids."], "caution": "The crystal's structure or ground state is in some doubt; see the notes after the results.", "structure": {"cell": {"a": 7.272, "c": 3.578}, "sites": [["Ti", "3f", 0.3896, 0, 0], ["Ti", "3g", 0.7528, 0, 0.5], ["Ga", "1a", 0, 0, 0], ["Sn", "2d", "1/3", "2/3", 0.5]], "relaxed_in": "r²SCAN", "starting_structure": "a calculated one from the Alexandria database"}, "values": {"sites": {"Sn": {"isomer_shift_mm_per_s": 1.73, "quadrupole_splitting_mm_per_s": -1.13, "Vzz_1e21_V_per_m2": 13.6, "asymmetry": 0.03, "Vzz_axis": "along c", "contact_hyperfine_field_T": null}}}, "ground_state": {"method": "r²SCAN", "program": "dft", "energy_above_hull_meV_per_atom": 52, "magnetic_order": "antiferromagnetic"}, "notes_on_the_results": {"notes": ["At Sn the calculation gives a contact hyperfine field of zero.", "By Löwdin's projections, Sn's valence shell holds 1.40 s and 3.35 p electrons, of which the p orbital along the axis of Vzz holds 1.01 electrons, and the two across it 1.17 each on average. These counts move charge from anions to cations, so they compare only between sites with like neighbours, and to about 0.03 electron. In our tests an imbalance of under 0.2 electron followed the gradient poorly. In a few test crystals an s electron was worth about +3.6 mm/s of shift, and a p electron −0.4.", "The remaining notes are on the crystal's structure and ground state.", "Only some starts reach its moments, and DFT often gives such a metal moments that the real one lacks, so this one's may not be real.", "In its magnetic order, a distortion strains the crystal by up to 0.3% and shifts atoms by up to 0.01 Å, which is averaged out in the structure that is given."]}, "run_times": {"this_property": ["r²SCAN single point with electric field gradients, 2 runs (18 atoms, spin-polarised): 1.7 min (300 k-points) and 2.7 min (600 k-points) on 16 vCPUs (AMD EPYC).", "r²SCAN single point (18 atoms, 512 k-points, spin-polarised): 2.8 min on 16 vCPUs (AMD EPYC).", "Together these used 1.9 vCPU-hours."]}}